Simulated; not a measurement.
{"formula": "Ta2MoS6", "space_group": "C2/m", "property": "band gap", "method": {"name": "HSE06, without phonons or spin–orbit coupling, but for the values that name the coupling", "program": "dft", "known_error": "In our tests HSE06 closed several narrow gaps, of up to 0.3 eV, and an optical one of 0.75 eV. A zero can also be false where the real crystal has a lower symmetry."}, "notes": ["The calculation keeps the crystal's symmetry, so it could miss a gap that needs orbitals or charges to order, or atoms to pair."], "structure": {"cell": {"a": 15.617, "b": 3.367, "c": 7.124, "beta": 109.67}, "sites": [["Ta", "4i", 0.35, 0, 0.7008], ["Mo", "2a", 0, 0, 0], ["S", "4i", 0.1681, 0, 0.0736], ["S", "4i", 0.1722, 0, 0.5663], ["S", "4i", 0.4925, 0, 0.2463]], "relaxed_in": "r²SCAN+rVV10", "starting_structure": "a calculated one from the Alexandria database"}, "values": {"band_gap_eV": 0.0, "band_gap_with_spin_orbit_eV": 0.0}, "ground_state": {"method": "r²SCAN+rVV10", "program": "dft", "energy_above_hull_meV_per_atom": 63, "band_gap_eV": 0.0, "band_gap_with_spin_orbit_eV": 0.0, "magnetic_order": "none"}, "notes_on_the_results": {"notes": ["The valence and conduction bands overlap, by at least 0.15 eV.", "When HSE06 is made self-consistent with spin–orbit coupling, any gap is still under 0.05 eV.", "The remaining notes are on the crystal's structure and ground state.", "Another structure of this formula, one from the Materials Project in space group Cm, lies 47 meV per atom below the crystal."]}, "run_times": {"this_property": ["HSE06 single point with band energies (9 atoms, 96 k-points, bands at 7 k-points): 22 s on 16 vCPUs (AMD EPYC).", "HSE06 single point (9 atoms, 96 k-points): 19 s on 16 vCPUs (AMD EPYC).", "HSE06+SOC single point (9 atoms, 96 k-points): 2.9 min on 16 vCPUs (AMD EPYC).", "Together these used 57 vCPU-minutes."]}}